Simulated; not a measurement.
{"formula": "Li4Tb3ErS8", "space_group": "R-3m", "property": "refractive index and optical absorption", "method": {"name": "r²SCAN by independent particles, moved to HSE06's gap, without excitons, local fields, phonons or spin–orbit coupling", "program": "our DFT code", "known_error": "We have no test with 4f electrons held in the core, and in our tests on 54 other crystals with direct gaps over 1.2 eV, it missed the refractive index measured below the gap by 3% on average."}, "notes": ["The 4f electrons of Tb and Er are held in the core, so every transition from or to them is missing, and the real crystal can absorb light below these onsets.", "The onsets share the error of HSE06's gap. In our tests on six semiconductors with 4f electrons in the core, HSE06's gap was narrower than the measured one, mostly an edge of absorption, by 0.35 eV on average and by up to 0.6.", "The remaining notes are on the crystal's structure and ground state.", "Tb and Er are calculated as trivalent, with their 4f electrons held in the core, so those moments and levels are left out. Their PAW files are pslibrary's, regenerated with an added f projector that was set by agreement with VASP.", "The gap in r²SCAN is usually too narrow, but the 4f levels that are left out, above all Pr's and Tb's, can really lie inside a wide gap, and make the real one narrower still."], "values": {"refractive_index_at_long_wavelengths": 2.33, "electronic_permittivity": 5.45, "refractive_index_at_589_nm": 2.45, "refractive_index_at_589_nm_by_polarisation": {"across c": 2.49, "along c": 2.37}, "birefringence_at_long_wavelengths": 0.098, "birefringence_at_589_nm": 0.12, "abbe_number": 15, "onset_of_direct_absorption_at_1_per_μm_eV": 3.79, "onset_above_band_gap_eV": 0.98, "onset_of_direct_absorption_at_10_per_μm_eV": 3.86, "direct_absorption_at_589_nm_per_μm": 0, "efficiency_of_an_ideal_solar_cell_0.5_μm_thick_by_direct_absorption_percent": 0.3}, "structure": {"cell": {"a": 7.819, "c": 18.518}, "sites": [["Li", "3a", 0, 0, 0], ["Li", "9e", 0.5, 0, 0], ["Tb", "9d", 0.5, 0, 0.5], ["Er", "3b", 0, 0, 0.5], ["S", "6c", 0, 0, 0.2503], ["S", "18h", 0.165, 0.835, 0.5831]], "relaxed_in": "r²SCAN", "starting_structure": "a calculated one from the Alexandria database"}, "ground_state": {"method": "r²SCAN", "program": "our DFT code", "energy_above_hull_meV_per_atom": 1, "magnetic_order_without_4f_moments": "none"}, "notes_on_the_results": {"notes": ["Every transition is moved up by 0.51 eV, which makes the least direct gap 2.81 eV, as in HSE06. That is also its band gap. The calculated cell is nearly 4 copies of a smaller one, whose bands it folds together, so the least direct gap here may be an indirect gap of that smaller cell.", "The transition across r²SCAN's least direct gap, at Γ in this cell's folded zone, is forbidden or nearly so: its Kane energy 2|p|²/m is under 0.01 eV. The first transition at that point whose mean Kane energy is 1 eV or more lies 1.02 eV higher.", "Direct absorption that is under 1 per μm, but can still matter in a thick piece, begins at the least direct gap of 2.81 eV.", "The polarisations' onsets lie close together: their spread, from where one reaches 1 per μm to where all do, is 0.02 eV.", "Up to 10 eV, the mean ε₂, smoothed by 0.1 eV, has peaks of 9.4 at 4.6 eV and 10 at 7.0 eV.", "Sunlight (AM1.5G) offers 3.0 mA/cm² above the band gap of 2.81 eV, of which a film 500 nm thick on a mirror, with no reflection at its front, absorbs 0.1. With only the radiative loss of a perfect absorber with that gap, a film's efficiency would be 0.3%."]}, "run_times": {"this_property": ["Our DFT code, HSE06 single point with band energies (16 atoms, 3×3×3 k-mesh, bands at 3 k-points): 2.1 min on 16 vCPUs (Intel Xeon).", "Our DFT code, r²SCAN single point with independent-particle optics (16 atoms, 4×4×4 k-mesh, 135 bands, k·p interpolation between the k-points): 99 s on 4 vCPUs (Intel Xeon).", "Our DFT code, r²SCAN single point with independent-particle optics (16 atoms, 4×4×4 k-mesh, 1 k-point for the optics, 46 empty bands): 25 s on 4 vCPUs (Intel Xeon).", "Together these used 42 vCPU-minutes."]}}